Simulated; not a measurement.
{"formula": "Mn2Sc2O7", "space_group": "Fd-3m", "property": "surface energy and band edges", "of": {"face": "(3 3 1)", "terminations": ["O, with O at 0.09 Å and MnSc3O4 at 0.36 Å beneath it as cut", "2 O, with O at 0.35 Å beneath it as cut"]}, "method": {"name": "r²SCAN+U (U = 1.7 eV on Mn) on a slab, with HSE06 for the band edges that are marked so", "program": "dft"}, "notes": ["The cut parts a slightly buckled plane of atoms, and a face that ends in the whole plane can have very different values.", "The cut breaks 12.0 Sc–O (2.08 to 2.32 Å) and 9.0 Mn–O (1.88 Å) bonds per nm², for the two new faces together.", "The slab's two sides differ, so its energy and stress are their means, and any pair of numbers is in the order of the terminations.", "With a U, the d or f electrons at a face may have several states, and no other was sought.", "The slab is bare and stoichiometric. A learned potential (PET-OMat) chose its cut and starting positions, from which r²SCAN+U relaxed it, with its middle held.", "The remaining notes are on the crystal's structure and ground state.", "In our tests on oxides, the gap in r²SCAN with a U missed measured ones by 0.5 eV on average, and was about as often too wide as too narrow.", "r²SCAN+U can choose the wrong magnetic order, or give one to a crystal that really has none."], "caution": "Some of these results are doubtful; see the notes after them.", "values": {"mean_surface_energy_J_per_m2": null, "ionisation_energy_eV": null, "electron_affinity_eV": null}, "structure": {"origin_choice": 2, "cell": {"a": 9.59}, "sites": [["Mn", "16c", 0, 0, 0], ["Sc", "16d", 0.5, 0.5, 0.5], ["O", "8b", 0.375, 0.375, 0.375], ["O", "48f", 0.3351, 0.125, 0.125]], "relaxed_in": "r²SCAN+U (U = 1.7 eV on Mn)", "starting_structure": "a calculated one from the Materials Project", "slab": {"atoms": 176, "thickness_A": 17.6, "surface_cell": {"a": 6.78, "b": 15.16, "gamma": 77.1}}}, "ground_state": {"method": "r²SCAN+U", "program": "dft", "energy_above_hull_meV_per_atom": 0, "magnetic_order": "ferromagnetic"}, "notes_on_the_results": {"notes": ["The slab, or the cell that it's set against, may not have kept the crystal's state of spins and orbitals, since the slab has under a quarter of that cell's gap. So its figures are unreliable, and none is given as a value."], "on_the_method": {"known_error": "None applies, since it gives no value."}}, "run_times": {"this_property": ["The learned potential PET-OMat, first guess at the structure, which DFT may not use (22 atoms): 8 s on 4 vCPUs (AMD EPYC).", "The learned potential PET-OMat, screening and relaxations of candidate slabs, 5 runs: from 9 s (at most 96 atoms) to 6.1 min (at most 96 atoms, 4 faces) on 16 vCPUs, summing to 14 min.", "r²SCAN+U single point, 21 runs (spin-polarised): from 19 s (44 atoms, 30 k-points) to 9.3 min (176 atoms, 9 k-points, cell with vacuum) on 16 vCPUs (AMD EPYC), summing to 66 min.", "r²SCAN+U single point, 2 runs (22 atoms, spin-polarised): 19 s (45 k-points) and 33 s (72 k-points) on 4 vCPUs (AMD EPYC).", "r²SCAN+U single point, 3 runs (176 atoms, 32 k-points, spin-polarised, cell with vacuum): 15 to 17 min each on 32 vCPUs (AMD EPYC), summing to 47 min.", "r²SCAN+U relaxation in a fixed cell, 6 runs (spin-polarised, cell with vacuum): from 1.9 min (88 atoms, 6 k-points, 6 steps) to 14 min (110 atoms, 18 k-points, 7 steps) on 16 vCPUs (AMD EPYC), summing to 36 min.", "r²SCAN+U relaxation in a fixed cell (176 atoms, 18 k-points, spin-polarised, cell with vacuum, 8 steps): 20 min on 32 vCPUs (Intel Xeon).", "r²SCAN+U single point with band energies, 2 runs (132 atoms, spin-polarised, cell with vacuum): 5.2 min (9 k-points, bands at 14 k-points) and 9.2 min (15 k-points, bands at 17 k-points) on 16 vCPUs (AMD EPYC).", "r²SCAN+U single point with band energies (22 atoms, 3×3×3 k-mesh, bands at 1 k-point, spin-polarised): 9 s on 4 vCPUs (AMD EPYC).", "HSE06 single point with band energies (22 atoms, 3×3×3 k-mesh, bands at 1 k-point, spin-polarised): 23 s on 16 vCPUs (AMD EPYC).", "HSE06 single point, 2 runs (88 atoms, spin-polarised, cell with vacuum): 5.1 min (4 k-points) and 12 min (6 k-points) on 16 vCPUs (AMD EPYC).", "HSE06 single point (110 atoms, 9 k-points, spin-polarised, cell with vacuum): 18 min on 32 vCPUs (Intel Xeon).", "Together these used 85 vCPU-hours.", "These runs were for 6 cuts of its faces together."]}}